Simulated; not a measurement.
{"formula": "CdSc2S4", "space_group": "Fd-3m", "property": "lattice thermal conductivity", "of": {"temperature_K": 300}, "method": {"name": "the phonons' Boltzmann equation with three-phonon, four-phonon and isotope scattering, and wave-like tunnelling between branches, on forces from r²SCAN", "program": "The DFT code, phono3py 4.13 and FourPhonon 1.3, with our own scripts for the force constants", "known_error": "In our test of r²SCAN near 300 K on 44 crystals that are bonded in three dimensions, it lay typically 13% above single crystals' measured values and 50% above polycrystals', and one in ten was off by a factor of 2."}, "notes": ["The crystal is taken as perfectly ordered, and any mixing of its elements on one kind of site, as in a solid solution, would usually lower the conductivity, and greatly if their masses differ widely.", "The conductivity is a mean over directions, for the perfect lattice as it is at 0 K, whether or not that survives to this temperature.", "The force constants were fitted to the forces in 44 randomly displaced supercells, with Born charges found by perturbation theory with r²SCAN.", "The strongest bonds set the cubic forces' share, which says little of a loosely held atom.", "The carriers' medians are weighted by the heat that each mode carries, and that of the free path needn't be the product of the other two. These medians follow whichever modes still carry the heat, so more scattering can raise them.", "Branches are counted from the lowest at each wavevector.", "The phonons' mesh has 729 wavevectors, and a listed mode's share of the heat is that of all its equivalent wavevectors together. The modes nearest Γ also stand for the longer waves that the mesh misses, so their shares, and those of the lowest frequencies, depend on the mesh.", "Tunnelling between branches is in the conductivity, and is left out of the shares of the heat and of the medians.", "Wavevectors q are in the reciprocal axes of the conventional cell.", "The remaining notes are on the crystal's structure and ground state.", "The gap in r²SCAN is typically 20 to 30% too narrow, by our tests."], "values": {"conductivity_W_per_m_K": 6.8, "isotopically_pure_conductivity_W_per_m_K": 6.8, "conductivity_in_100_nm_grains_W_per_m_K": 3.5, "frequency_below_which_heat_is_carried_in_100_nm_grains_cm-1": {"50%": 61, "90%": 178}, "percent_of_heat_by_the_lowest_three_branches_in_100_nm_grains": 60, "lattice_thermal_diffusivity_mm2_per_s": 4.0, "isochoric_heat_capacity_MJ_per_m3_K": 1.68, "heat_carriers": {"median_free_path_nm": 110, "median_speed_km_per_s": 2.6, "median_lifetime_ps": 36, "percent_of_heat_capacity_that_carries_half_the_heat": 0.67}, "frequency_below_which_heat_is_carried_cm-1": {"50%": 42, "90%": 141}, "percent_of_heat_by_frequency_cm-1": {"0 to 20": 7, "20 to 40": 40, "40 to 60": 24, "60 to 80": 8, "80 to 100": 2, "100 to 120": 4, "120 to 140": 4, "140 to 160": 3, "160 to 180": 2, "over 180": 5}, "percent_of_heat_by_branch": {"1": 25, "2": 32, "3": 22, "4": 1, "5": 0, "6": 0, "7 to 42": 20}, "modes_that_carry_the_most_heat": [{"branch": 3, "at": "q = (1/9, 1/9, 1/9)", "equivalent_wavevectors": 8, "frequency_cm-1": 35, "speed_km_per_s": 5.7, "lifetime_ps": 72, "percent_of_heat": 9.7}, {"branch": 2, "at": "q = (2/9, 2/9, 0)", "equivalent_wavevectors": 12, "frequency_cm-1": 30, "speed_km_per_s": 3.0, "lifetime_ps": 110, "percent_of_heat": 4.8}, {"branch": 2, "at": "q = (1/3, 1/9, 1/9)", "equivalent_wavevectors": 24, "frequency_cm-1": 33, "speed_km_per_s": 2.6, "lifetime_ps": 73, "percent_of_heat": 4.3}, {"branch": 2, "at": "q = (2/9, 0, 0)", "equivalent_wavevectors": 6, "frequency_cm-1": 22, "speed_km_per_s": 3.0, "lifetime_ps": 160, "percent_of_heat": 4.2}, {"branch": 1, "at": "q = (2/9, 0, 0)", "equivalent_wavevectors": 6, "frequency_cm-1": 22, "speed_km_per_s": 3.0, "lifetime_ps": 160, "percent_of_heat": 4.2}, {"branch": 1, "at": "q = (1/3, 1/9, 1/9)", "equivalent_wavevectors": 24, "frequency_cm-1": 30, "speed_km_per_s": 2.9, "lifetime_ps": 53, "percent_of_heat": 3.8}, {"branch": 3, "at": "q = (2/9, 0, 0)", "equivalent_wavevectors": 6, "frequency_cm-1": 36, "speed_km_per_s": 5.1, "lifetime_ps": 46, "percent_of_heat": 3.5}, {"branch": 1, "at": "q = (1/9, 1/9, 1/9)", "equivalent_wavevectors": 8, "frequency_cm-1": 15, "speed_km_per_s": 2.4, "lifetime_ps": 140, "percent_of_heat": 3.4}], "heat_capacity_weighted_anharmonic_linewidth_percent_of_frequency": 1.5, "cubic_forces_at_classical_thermal_displacements_percent_of_harmonic": 19, "four_phonon_percent_of_heat_carrying_phonons_scattering": 7, "tunnelling_percent_of_conductivity": 5}, "structure": {"origin_choice": 2, "cell": {"a": 10.774}, "sites": [["Cd", "8a", 0.125, 0.125, 0.125], ["Sc", "16d", 0.5, 0.5, 0.5], ["S", "32e", 0.2603, 0.2603, 0.2603]], "relaxed_in": "r²SCAN", "starting_structure": "a calculated one from the Materials Project"}, "ground_state": {"method": "r²SCAN", "program": "dft", "energy_above_hull_meV_per_atom": 0, "magnetic_order": "none"}, "notes_on_the_results": {"notes": ["The conductivity would be 7% higher without four-phonon scattering, and unchanged in the relaxation-time approximation.", "Our own correction for the longest sound waves, which phono3py's mesh samples poorly, gives 14% of the conductivity.", "The grains' walls are taken to scatter every phonon. The conductivity in grains includes 0.30 W/(m K) of tunnelling, which was calculated again with the walls' scattering added to the modes' widths.", "Tunnelling isn't calculated again for the mean values without four-phonon scattering and with one isotope of each element, but is held at 0.34 W/(m K).", "By the fitted force constants, the lowest optical mode at Γ is 87 cm⁻¹, with 48% of its kinetic energy on Cd, 28% on S and 23% on Sc; and the lowest mode of the waves that double the cell, at L, is 52 cm⁻¹, moving the atoms mostly across the wavevector, with 37% of its kinetic energy on Cd, 34% on S and 29% on Sc. A mode can be low because its atoms are heavy, so these shares needn't show which atom is held most loosely.", "A separate calculation of its harmonic spectrum, by frozen waves, found no imaginary mode at its own wavevectors."]}, "run_times": {"this_property": ["Drawing of randomly displaced supercells: 1 s on 4 vCPUs (AMD EPYC).", "r²SCAN single point, 48 runs: from 10 s (42 atoms, 9 k-points) to 27 s (70 atoms, 2×2×2 k-mesh) on 16 vCPUs (AMD EPYC), summing to 13 min.", "r²SCAN DFPT permittivity and Born charges with their ground state (14 atoms, 4×4×4 k-mesh, further k-points of its own for the field's response): 19 s on 16 vCPUs (Intel Xeon).", "phono3py and FourPhonon, phonon Boltzmann transport with three-phonon scattering and randomly sampled four-phonon processes, after a fit of force constants to given forces (14 atoms, 729 three-phonon q-points): 96 s on 16 vCPUs (Intel Xeon).", "Together these used 4.0 vCPU-hours."]}}